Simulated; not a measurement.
{"formula": "Mg2SiO4", "space_group": "I-42d", "property": "electronic permittivity and Born charges", "method": {"name": "HSE06 perturbation theory, with the ions held, on the structure from r²SCAN", "program": "dft", "known_error": "In our tests of HSE06 on 19 crystals without moments, the electronic permittivity was typically 2% from the measured one, and at worst 35% too low."}, "notes": ["The indices and the reflectance, at normal incidence, hold well below the gap and above the vibrations, and the polarisability is by Clausius and Mossotti's relation. A single permittivity is a mean over directions, and the single index and the reflectance follow from the mean electronic permittivity. The principal indices are listed lowest first, and the birefringence is their spread.", "Tensors have x along a and y in the plane of a and b, and a Born tensor is that of the atom at its site's listed position, with a row for each direction of the field.", "The structure's stability wasn't tested in HSE06.", "The remaining notes are on the crystal's structure and ground state.", "The gap in r²SCAN is typically 20 to 30% too narrow, by our tests."], "structure": {"cell": {"a": 6.933, "c": 6.442}, "sites": [["Mg", "8d", 0.3146, 0.25, 0.125], ["Si", "4a", 0, 0, 0], ["O", "16e", 0.016, 0.1992, 0.8652]], "relaxed_in": "r²SCAN", "starting_structure": "a calculated one from the Alexandria database"}, "values": {"electronic_permittivity": 2.61, "refractive_index": 1.62, "principal_refractive_indices": [1.609, 1.62, 1.62], "birefringence": 0.011, "reflectance_below_the_gap": 0.055, "electronic_polarisability_Å3_per_formula_unit": 6.46, "electronic_permittivity_tensor": [[2.62, 0, 0], [0, 2.62, 0], [0, 0, 2.59]], "born_charges_e": [{"site": "Mg", "mean": 2.05, "tensor": [[2.09, 0, 0], [0, 1.99, 0.34], [0, 0.28, 2.08]]}, {"site": "Si", "mean": 2.85, "tensor": [[2.97, 0.05, 0], [-0.05, 2.97, 0], [0, 0, 2.6]]}, {"site": "O", "mean": -1.74, "tensor": [[-1.66, -0.01, 0.07], [-0.02, -1.86, 0.35], [0.09, 0.34, -1.69]]}]}, "measured": ["Measured on Mg2SiO4 (olivine): refractive index 1.651 (at 589 nm, mean index).", "Measured on Mg2SiO4 (forsterite): refractive index 1.67 (at 589 nm, single value for birefringent crystal).", "Measured on Mg2SiO4 (forsterite, Pnma): refractive index 1.66 (at 589 nm).", "Measured on Mg2SiO4 (forsterite, Pnma): size of the birefringence 0.035 (at 589 nm, gamma minus alpha)."], "ground_state": {"method": "r²SCAN", "program": "dft", "energy_above_hull_meV_per_atom": 59, "magnetic_order": "none"}, "notes_on_the_results": {"notes": ["The remaining notes are on the crystal's structure and ground state.", "The crystal lies 59 meV per atom above another structure of this formula, a measured one (COD 9014297) in space group Pnma."]}, "run_times": {"this_property": ["HSE06 single point (14 atoms, 3×3×3 k-mesh): 9 s on 16 vCPUs (Intel Xeon).", "HSE06 DFPT permittivity and Born charges with their ground state (14 atoms, 3×3×3 k-mesh, further k-points of its own for the field's response): 38 s on 16 vCPUs (Intel Xeon).", "Together these used 13 vCPU-minutes."]}}